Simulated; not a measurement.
{"formula": "PdPtCu14", "space_group": "Amm2", "property": "electric field gradients and quadrupole couplings", "method": {"name": "r²SCAN", "program": "our DFT code", "known_error": "These runs use's own PAW data, which differ from the ground state's."}, "notes": ["The gradients are for atoms at rest. Vzz is the tensor's principal value of largest size. A coupling is the size of eQVzz/h, for the isotope's tabulated quadrupole moment Q (Stone, IAEA, INDC(NDS)-0833, 2021). A site's number counts its element's sites in the structure's order.", "Spin–orbit coupling is left out, which can move the gradients at and beside Pt. In our tests it moved some heavy elements' by next to nothing, and Bi's in Bi₂Se₃ by over half.", "We haven't compared a gradient at Pt with measurement, so the known error doesn't cover it."], "caution": "Some of these results are doubtful; see the notes after them.", "values": {"sites": {"Pd": {"Vzz_1e21_V_per_m2": -6.43, "asymmetry": 0.13, "isotope": "105Pd", "quadrupole_coupling_size_MHz": 103, "highest_NQR_line_MHz": 30.7}, "Pt": {"Vzz_1e21_V_per_m2": -11.4, "asymmetry": 0.22, "Vzz_axis": "along b (towards a neighbouring Pd)"}, "Cu1": {"Vzz_1e21_V_per_m2": null}, "Cu2": {"Vzz_1e21_V_per_m2": null}, "Cu3": {"Vzz_1e21_V_per_m2": -1.79, "asymmetry": 0.3, "isotope": "63Cu", "quadrupole_coupling_size_MHz": 9.5, "highest_NQR_line_MHz": 4.82}, "Cu4": {"Vzz_1e21_V_per_m2": -1.26, "asymmetry": 0.41, "isotope": "63Cu", "quadrupole_coupling_size_MHz": 6.71, "highest_NQR_line_MHz": 3.45}, "Cu5": {"Vzz_1e21_V_per_m2": 2.34, "asymmetry": 0.99, "isotope": "63Cu", "quadrupole_coupling_size_MHz": 12.4, "highest_NQR_line_MHz": 7.16}, "Cu6": {"Vzz_1e21_V_per_m2": null}, "Cu7": {"Vzz_1e21_V_per_m2": -1.48, "asymmetry": 0.75, "isotope": "63Cu", "quadrupole_coupling_size_MHz": 7.89, "highest_NQR_line_MHz": 4.3}}}, "structure": {"cell": {"a": 8.331, "b": 5.285, "c": 8.737}, "sites": [["Pd", "2a", 0, 0, 0], ["Pt", "2a", 0, 0, 0.4995], ["Cu", "2b", 0.5, 0, 0.1509], ["Cu", "2b", 0.5, 0, 0.6509], ["Cu", "4c", 0.2534, 0, 0.322], ["Cu", "4c", 0.2546, 0, 0.8223], ["Cu", "4d", 0, 0.2493, 0.7489], ["Cu", "4e", 0.5, 0.2497, 0.3989], ["Cu", "8f", 0.2587, 0.2499, 0.5747]], "relaxed_in": "r²SCAN", "starting_structure": "a calculated one from the Alexandria database"}, "ground_state": {"method": "r²SCAN", "program": "our DFT code", "energy_above_hull_meV_per_atom": 33, "magnetic_order": "none"}, "notes_on_the_results": {"notes": ["In 10²¹ V/m², Vzz comes out as −0.75 (asymmetry 0.22) at Cu1, −0.53 (asymmetry 0.60) at Cu2 and +0.09 (asymmetry 0.06) at Cu6. That isn't given as a value, since it changes much with the k-points.", "At Pt, a coarser mesh of k-points changes the gradient by 9%.", "By Löwdin's projections in our DFT code, Pt's d orbitals hold 9.24 electrons, and dxy + dx²−y² − (dxz + dyz)/2 − dz² is +0.03, with z along the axis of Vzz. These counts move charge from anions to cations, so they compare only between sites with like neighbours, and to about 0.03 electron. A positive imbalance makes Vzz more positive, but uneven p orbitals, which aren't counted, often outweigh it.", "The gradient at Pd and Pt is what is left of large parts that cancel. In our repeats of gradients over 0.3 × 10²¹ V/m² that passed our other checks, our DFT code's and VASP's sizes differed by over a quarter at 3 of 36 sites of Pd.", "At Pd, Cu3, Cu4, Cu5 and Cu7, a coarser mesh of k-points may change the gradient by up to a quarter, or by 0.04 × 10²¹ V/m² where it is small.", "Where the asymmetry is near 1, Vzz's sign and axis say little."]}, "run_times": {"this_property": ["Our DFT code, r²SCAN single point with electric field gradients (16 atoms, 960 k-points): 2.3 min on 4 vCPUs (Intel Xeon).", "Our DFT code, r²SCAN single point with electric field gradients on a coarser k-mesh as a check (16 atoms, 500 k-points): 84 s on 4 vCPUs (Intel Xeon).", "Our DFT code, r²SCAN single point (16 atoms, 1,080 k-points): 3.6 min on 16 vCPUs (Intel Xeon).", "Together these used 73 vCPU-minutes."]}}